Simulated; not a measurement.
{"formula": "Ag7CoF12", "space_group": "P-1", "property": "electric field gradients and quadrupole couplings", "method": {"name": "r²SCAN+U (U = 2.3 eV on Co)", "program": "dft", "known_error": "In our tests on 74 crystals, none a known magnet or with a U, 83 quadrupole couplings lay typically 10% from the measured ones, but small ones can be far off, and in four salts with nearly degenerate d orbitals Fe's Mössbauer splittings were mostly 1.6 to 3 times too large."}, "notes": ["The gradients are for atoms at rest. Vzz is the tensor's principal value of largest size. A coupling is the size of eQVzz/h, for the isotope's tabulated quadrupole moment Q (Stone, IAEA, INDC(NDS)-0833, 2021). A site's number counts its element's sites in the structure's order.", "The gradients are those of the magnetic state, whose order, uneven filling of the orbitals or slight distortion can give a site a gradient or an asymmetry that the structure's symmetry forbids. Where it makes a site's atoms differ, the largest is given. An NQR line leaves out the hyperfine field of that order, which would split it.", "The remaining notes are on the crystal's structure and ground state.", "r²SCAN+U can choose the wrong magnetic order, or give one to a crystal that really has none.", "With a U, an order of the d orbitals can distort a crystal far more than it really does."], "caution": "Some of these results are doubtful; see the notes after them.", "values": {"sites": {"Ag1": {"Vzz_1e21_V_per_m2": 9.31, "asymmetry": 0.66}, "Ag2": {"Vzz_1e21_V_per_m2": -5.12, "asymmetry": 0.21}, "Ag3": {"Vzz_1e21_V_per_m2": 3.05, "asymmetry": 0.85}, "Ag4": {"Vzz_1e21_V_per_m2": 5.65, "asymmetry": 0.75}, "Co": {"Vzz_1e21_V_per_m2": 19.3, "asymmetry": 0.36, "Vzz_axis": "at 42° to its shortest bond (to F)", "isotope": "59Co", "quadrupole_coupling_size_MHz": 196, "highest_NQR_line_MHz": 41.5}, "F1": {"Vzz_1e21_V_per_m2": 7.63, "asymmetry": 0.37}, "F2": {"Vzz_1e21_V_per_m2": 8.9, "asymmetry": 0.27}, "F3": {"Vzz_1e21_V_per_m2": 11.0, "asymmetry": 0.23}, "F4": {"Vzz_1e21_V_per_m2": 9.23, "asymmetry": 0.53}, "F5": {"Vzz_1e21_V_per_m2": 7.7, "asymmetry": 0.65}, "F6": {"Vzz_1e21_V_per_m2": 7.71, "asymmetry": 0.64}}}, "structure": {"cell": {"a": 5.446, "b": 7.065, "c": 8.216, "alpha": 71.45, "beta": 85.56, "gamma": 68.27}, "sites": [["Ag", "1a", 0, 0, 0], ["Ag", "2i", 0.2287, 0.51, 0.878], ["Ag", "2i", 0.2797, 0.4828, 0.3759], ["Ag", "2i", 0.4332, 0.0383, 0.7529], ["Co", "1b", 0, 0, 0.5], ["F", "2i", 0.1781, 0.8413, 0.3484], ["F", "2i", 0.2285, 0.1562, 0.4296], ["F", "2i", 0.2311, 0.4112, 0.6598], ["F", "2i", 0.257, 0.1932, 0.0301], ["F", "2i", 0.2576, 0.8003, 0.6928], ["F", "2i", 0.2668, 0.623, 0.085]], "relaxed_in": "r²SCAN+U (U = 2.3 eV on Co)", "starting_structure": "a calculated one from the Alexandria database"}, "ground_state": {"method": "r²SCAN+U", "program": "dft", "energy_above_hull_meV_per_atom": 8, "magnetic_order": "ferrimagnetic", "kind_of_order_is_decided_in_this_method": false}, "notes_on_the_results": {"notes": ["By Löwdin's projections, Co's d orbitals hold 6.75 electrons, and dxy + dx²−y² − (dxz + dyz)/2 − dz² is +0.70, with z along the axis of Vzz. These counts move charge from anions to cations, so they compare only between sites with like neighbours, and to about 0.03 electron. A positive imbalance makes Vzz more positive, but uneven p orbitals, which aren't counted, often outweigh it.", "Where the asymmetry is near 1, Vzz's sign and axis say little.", "The remaining notes are on the crystal's structure and ground state.", "The crystal's relaxation moved far from the starting structure.", "The crystal's relaxation began in space group R-3 with 20 atoms in the primitive cell, and didn't keep that symmetry.", "The magnetic order is undecided, since the lowest states are too close to rank with confidence.", "The electrons with a U may settle in several states, and this is the lowest that a search found in this cell.", "The crystal has moments on Ag, which has no U, and in our tests on such compounds so narrow a gap in r²SCAN+U was typically a seventh of HSE06's."]}, "run_times": {"this_property": ["r²SCAN+U single point with electric field gradients (20 atoms, 144 k-points, spin-polarised): 2.3 min on 16 vCPUs (AMD EPYC).", "r²SCAN+U single point (20 atoms, 144 k-points, spin-polarised): 2.9 min on 16 vCPUs (AMD EPYC).", "Together these used 83 vCPU-minutes."]}}